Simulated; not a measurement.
{"step": "MoOBr4* → MoOBr3* + Br*", "face": "hexagonal MoSi₂(10-11)", "about": "Part of a network of reactions for the thermal atomic layer deposition of MoSi2 on itself. The slab was cut from the crystal at rev-vdW-DF2's lattice (a = 4.612, c = 6.600 Å), and is 6.8 Å thick, with its lowest 45% of atoms held and Si outermost. In rev-vdW-DF2 it had the lowest surface energy, by only 0.7%, of 24 endings of 6 low-index faces that aren't polar, each in its smallest cell, at chemical potentials midway between those of the film's equilibria with its two neighbouring solids. In rev-vdW-DF2's tests of this slab with Cl, CO and an adatom, a finer k-mesh than the energies' moved an energy of adsorption by up to 0.02 eV (1.5%), a wider cell (where the site was the same) by 0.02 eV (1.3%), and more held layers by 0.03 eV (2.0%), where the percentages are of those energies' mean size. The solid MoSi2 of a cycle's reactions is the usual form, against which this one's static energy is +0.028 eV an atom in rev-vdW-DF2. The film is taken to be this form of the crystal, though it may grow in another, or be amorphous.", "method": "Plane-wave PAW DFT in our DFT code. rev-vdW-DF2 made the structures and vibrations, from starts that learned potentials proposed, and r²SCAN+rVV10, optB88-vdW and RPBE are single points on those structures. optB88-vdW is close kin to rev-vdW-DF2, so their agreement shows little, and RPBE has no dispersion, so it binds large fragments too weakly. A star marks what is adsorbed. Each fragment is alone in its cell on a clean face, where a film that grows is crowded and rough. Energies are electronic, with no zero-point energy unless they say so. The slab is Mo18Si42, with its lowest 27 atoms held, in a cell of 1.07 nm² by 22.5 Å, with a dipole correction. Its k-mesh is 2×2 shifted for structures and 3×3 for energies, which are extrapolated from a Gaussian smearing of 0.2 eV. Each energy had a search for lower electronic states. rev-vdW-DF2's also tested for a magnet, and the other methods have spin only where it found one. Wavenumbers are with the slab held still, so by the reduced mass the stretch of a bond to one of its atoms is too low, by up to about half where that atom is much the lighter. Reactants and products are each at their lowest found, and apart, from runs that aren't among those timed here. Free molecules and solids were relaxed in rev-vdW-DF2 too, in cells and meshes of their own, and each method has one cutoff for them and the slab. Atoms count as bonded within 1.22 times the sum of their covalent radii plus 0.1 Å, and hollows of different stacking aren't told apart.", "search": "The learned potential PET-MAD began 18 scans and 40 guesses with the bonds half made, and refined the lowest, which it also tried at 24 other places. Another learned potential climbed from 32 copies of the lowest tops. DFT tried 2 of the lowest paths, and a lower one may exist. Moves between sites and conformers are taken to be faster than the step. One calculator jumped between all these structures, which is the likely cause of any warning on its trajectory's energy.", "known_errors": ["Against 15 barriers of small molecules on Ru, Rh, Ir and NiAl, derived from measurements (three are those of functionals that match molecular beams, one of them RPBE), the mean absolute error was 0.41 eV (46% of the mean size) in rev-vdW-DF2, 0.50 (55%) in r²SCAN+rVV10, 0.35 (39%) in optB88-vdW and 0.16 (18%) in RPBE. On average rev-vdW-DF2 put the 7 from the gas 0.56 eV (77%) too low, the 5 splittings on the surface 0.29 eV (31%) too low and the 3 recombinations 0.28 eV (22%) too high. In rev-vdW-DF2, 29 differences between them of over 0.2 eV (0.87 on average) were 58% off, and 86% had the right sign. So rev-vdW-DF2 missed our pass mark (0.2 eV and 25%, with differences under 50% off and 85% right in sign). RPBE met it. Trends between faces are barely tested. No measured case had a halogen, a precursor or a large ligand, or was on Mo or a silicide.", "In all 26 whole reactions that were checked against tabulated enthalpies (of metal halides, carbonyls and RuO₄), all four methods put the way from the gaseous precursor to the film too far uphill, by a mean 1.6 to 1.9 eV a molecule (47% to 57% of the mean size). Their spread doesn't show this error, and how it's shared among the steps is unknown.", "A random 162 steps were searched again on PET-MAD alone, about three times as hard and from another seed. In rev-vdW-DF2 its top was over 0.1 eV lower (about 14% of a typical barrier) in 24, and that much higher in 11. Only 10 of the lower ones were converged saddles that lead to the products, and those were at most 0.5 eV lower.", "As a test of the program alone, VASP made r²SCAN+rVV10 single points on the same structures for 1099 steps of smaller fragments without spin. Its barriers differed from our DFT code's by a mean 0.004 eV (0.6% of their mean size), and by at most 0.03."], "outcome": "The top is a saddle that was converged on DFT's forces, with a negative curvature along its mode. DFT relaxations from its two sides gave the structures before and after it. Those could stop at 0.05 eV/Å, so either may be a shelf and no true minimum.", "top_above_the_reactants_eV": {"rev-vdW-DF2": 0.07, "r²SCAN+rVV10": 0.17, "optB88-vdW": 0.07, "RPBE": -0.01, "range": "0.18 eV, of values near zero (0.10 eV without RPBE)"}, "top_above_the_free_molecule_eV": {"rev-vdW-DF2": -3.39, "r²SCAN+rVV10": -3.87, "optB88-vdW": -3.39, "RPBE": -1.51, "range": "2.36 eV, 78% of their mean size (0.48 eV without RPBE)", "signs": "agree"}, "reaction_energy_eV": {"rev-vdW-DF2": -1.07, "r²SCAN+rVV10": -0.98, "optB88-vdW": -1.07, "RPBE": -0.88, "range": "0.19 eV, 19% of their mean size (0.09 eV without RPBE)", "signs": "agree"}, "rates": {"about": "By transition-state theory, at kT/h over the highest in free energy of the top and the two sides, with no tunnelling, diffusion or count of equivalent paths. Where two fragments meet, a constant is per site, and is to be multiplied by both coverages. The adsorbate's atoms vibrate harmonically on a rigid slab, with imaginary modes and those under 50 cm⁻¹ raised to that, which understates the entropy of what is loosely bound.", "°C": [200, 300, 400], "forward": {"rev-vdW-DF2_zero_point_change_to_the_top_eV": -0.01, "rev-vdW-DF2_prefactor_over_the_top_at_300_°C_per_s": "3.2e+12", "log10_rate_constant_per_s": {"rev-vdW-DF2": [11.9, 12.0, 12.1], "r²SCAN+rVV10": [10.7, 11.1, 11.3], "optB88-vdW": [11.9, 12.0, 12.1], "RPBE": [12.6, 12.6, 12.6], "range": [1.9, 1.5, 1.3], "range_without_RPBE": [1.2, 0.9, 0.8]}}, "backward": {"rev-vdW-DF2_zero_point_change_to_the_top_eV": 0.0, "rev-vdW-DF2_prefactor_over_the_top_at_300_°C_per_s": "1.6e+12", "log10_rate_constant_per_s": {"rev-vdW-DF2": [0.1, 2.2, 3.7], "r²SCAN+rVV10": [-0.1, 2.1, 3.6], "optB88-vdW": [0.1, 2.2, 3.7], "RPBE": [2.9, 4.5, 5.7], "range": [3.0, 2.4, 2.1], "range_without_RPBE": [0.2, 0.1, 0.1]}}, "from_the_gas": {"about": "Of an ideal gas that is trapped at every collision, and then either leaves or takes this step, on 15 sites a nm².", "collisions_per_site_and_s_at_10_Pa": [3900.0, 3500.0, 3300.0], "log10_chance_per_collision": {"rev-vdW-DF2": [0.0, 0.0, 0.0], "r²SCAN+rVV10": [0.0, 0.0, 0.0], "optB88-vdW": [0.0, 0.0, 0.0], "RPBE": [0.0, 0.0, 0.0], "range": [0.0, 0.0, 0.0], "range_without_RPBE": [0.0, 0.0, 0.0]}}}, "in_rev-vdW-DF2": {"apart": {"MoOBr4*": "Mo to 1 Mo and 3 Si; Br to 1 Si (×2); Br to 1 Mo and 1 Si; O to 2 Si", "MoOBr3*": "Mo to 2 Mo and 3 Si; Br to 1 Si (×3); O to 1 Mo and 1 Si", "Br*": "Br to 1 Mo and 1 Si"}, "along_the_path": {"before": {"eV_against_the_top_on_the_structures_mesh": -0.04, "parting_Mo1–Br2_Å": 2.84, "bonded": "Mo to 4 Si; Br to 1 Mo and 1 Si; Br to 1 Si (×2); O to 2 Si"}, "top": {"eV_against_the_top_on_the_structures_mesh": 0.0, "parting_Mo1–Br2_Å": 3.28, "bonded": "Mo to 4 Si; Br to 1 Mo and 1 Si; Br to 1 Si (×2); O to 2 Si"}, "after": {"eV_against_the_top_on_the_structures_mesh": -0.34, "parting_Mo1–Br2_Å": 4.4, "bonded": "Mo to 1 Mo and 4 Si; Br to 1 Mo and 1 Si; Br to 1 Si (×2); O to 2 Si"}}, "at_the_top": {"bonds_to_the_slab_Å": {"Mo1–Si(s)": [2.52, 2.52, 2.57, 3.03], "Br2–Si(s)": [2.59], "Br2–Mo(s)": [2.71], "Br3–Si(s)": [2.47], "Br5–Si(s)": [2.49], "O6–Si(s)": [1.71, 1.82]}, "own_bonds_Å": {"Mo1–Br3": 2.71, "Mo1–Br4": 2.47, "Mo1–Br5": 2.62, "Mo1–O6": 2.32}, "bader_charge_e": -2.4, "bader_charges_e": {"Mo1": 0.91, "Br2": -0.45, "Br3": -0.47, "Br4": -0.4, "Br5": -0.46, "O6": -1.53}, "work_function_eV": {"clean": 5.07, "with_it": 5.5}, "d_band_centre_of_the_bonded_atoms_when_clean_eV": -0.1, "largest_move_of_a_slab_atom_Å": 0.99, "wavenumbers_cm-1": "52i 40 49 58 83 104 107 107 121 134 136 140 215 226 263 310 402 590", "structure_Å": "Mo1 0.00 0.00 1.35; Br2 3.03 -1.24 1.29; Br3 0.48 2.44 2.42; Br4 0.41 -0.81 3.64; Br5 -2.44 0.62 2.09; O6 -0.39 -2.27 1.07; Si(s) 0.79 -0.38 -1.07; Si(s) -2.36 0.75 -0.40; Si(s) -1.28 -1.53 -0.19; Si(s) 1.48 1.73 0.27; Mo(s) 2.58 -2.14 -1.23; Si(s) 3.70 1.02 0.23; Si(s) 0.58 -3.34 -0.03"}}, "notes": ["No barrier was sought between the gas and its adsorbed state."], "doubts": ["Some of these results are doubtful; see the notes after them."], "notes_on_the_results": {"doubts": ["MoOBr4* moves an atom of the slab by 0.96 Å, so it doesn't simply lie on the face as that was cut.", "MoOBr3* moves an atom of the slab by 0.82 Å, so it doesn't simply lie on the face as that was cut.", "Br* moves an atom of the slab by 0.8 Å, so it doesn't simply lie on the face as that was cut.", "The top moves an atom of the slab by 0.99 Å, so it doesn't simply lie on the face as that was cut."]}, "run_times": ["a search for a fragment's poses with the learned potential PET-MAD (66 atoms): 650 s on 16 vCPUs (AMD EPYC).", "a search for a step's saddles with the learned potential PET-MAD (66 atoms): 737 s on 16 vCPUs (Intel Xeon).", "rev-vdW-DF2 search for a saddle and its ends in our DFT code, with the learned potential PET-MAD choosing the steps (66 atoms): 983 s on 16 vCPUs (Intel Xeon).", "rev-vdW-DF2 relaxation of a slab in our DFT code (60 atoms): 35 s on 16 vCPUs (Intel Xeon).", "rev-vdW-DF2 single point on a slab in our DFT code, with a search for lower electronic states, 3 runs (60 to 66 atoms): 17 to 202 s each on 16 vCPUs (AMD EPYC).", "r²SCAN+rVV10 single point on a slab in our DFT code, with a search for lower electronic states, 2 runs (60 to 66 atoms): 61 to 85 s each on 16 vCPUs (AMD EPYC).", "optB88-vdW single point on a slab in our DFT code, with a search for lower electronic states, 2 runs (60 to 66 atoms): 44 to 101 s each on 16 vCPUs (AMD EPYC, Intel Xeon).", "RPBE single point on a slab in our DFT code, with a search for lower electronic states, 2 runs (60 to 66 atoms): 34 to 52 s each on 16 vCPUs (Intel Xeon).", "searches for saddles and their ends with a learned potential, and not DFT (66 atoms): 27 s on one shared H100.", "rev-vdW-DF2 force constants of an adsorbate by finite differences in our DFT code (66 atoms): 522 s on 16 vCPUs (Intel Xeon)."]}